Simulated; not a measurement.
{"step": "cyclo[CH2CH2CH2CH2CH2CH2CH2CH]* → cyclo[CH2CH2CH2CH2CH2CH2CHCH]* + H*", "face": "θ-CuAl₂(001)", "about": "Part of a network of reactions for the thermal atomic layer deposition of CuAl2 on itself. The slab was cut from the crystal at rev-vdW-DF2's lattice (a = 6.044, c = 4.870 Å), and is 7.1 Å thick, with its lowest 55% of atoms held and Al outermost. In rev-vdW-DF2 it had the lowest surface energy of 29 endings of 9 low-index faces that aren't polar, each in its smallest cell, at chemical potentials midway between those of the film's equilibria with its two neighbouring solids. In rev-vdW-DF2's tests of this slab with Cl, CO and an adatom, a finer k-mesh than the energies' moved an energy of adsorption by up to 0.07 eV (5.8%), a wider cell (where the site was the same) by 0.02 eV (1.8%), and more held layers by 0.10 eV (8.0%), where the percentages are of those energies' mean size. The film is taken to be this form of the crystal, though it may grow in another, or be amorphous.", "method": "Plane-wave PAW DFT in our DFT code. rev-vdW-DF2 made the structures and vibrations, from starts that learned potentials proposed, and r²SCAN+rVV10, optB88-vdW and RPBE are single points on those structures. optB88-vdW is close kin to rev-vdW-DF2, so their agreement shows little, and RPBE has no dispersion, so it binds large fragments too weakly. A star marks what is adsorbed. Each fragment is alone in its cell on a clean face, where a film that grows is crowded and rough. Energies are electronic, with no zero-point energy unless they say so. The slab is Al64Cu24, with its lowest 48 atoms held, in a cell of 1.46 nm² by 27.5 Å, with a dipole correction. Its k-mesh is 3×3 for structures and 3×3 for energies, which are extrapolated from a Gaussian smearing of 0.2 eV. Each energy had a search for lower electronic states. rev-vdW-DF2's also tested for a magnet, and the other methods have spin only where it found one. Wavenumbers are with the slab held still, so by the reduced mass the stretch of a bond to one of its atoms is too low, by up to about half where that atom is much the lighter. Reactants and products are each at their lowest found, and apart, from runs that aren't among those timed here. Atoms count as bonded within 1.22 times the sum of their covalent radii plus 0.1 Å, and hollows of different stacking aren't told apart.", "search": "The learned potential PET-MAD began 18 scans and 40 guesses with the bonds half made, and refined the lowest, which it also tried at 24 other places. Another learned potential climbed from 32 copies of the lowest tops. DFT tried 4 of the lowest paths, and a lower one may exist. Moves between sites and conformers are taken to be faster than the step. One calculator jumped between all these structures, which is the likely cause of any warning on its trajectory's energy.", "known_errors": ["Against 15 barriers of small molecules on Ru, Rh, Ir and NiAl, derived from measurements (three are those of functionals that match molecular beams, one of them RPBE), the mean absolute error was 0.41 eV (46% of the mean size) in rev-vdW-DF2, 0.50 (55%) in r²SCAN+rVV10, 0.35 (39%) in optB88-vdW and 0.16 (18%) in RPBE. On average rev-vdW-DF2 put the 7 from the gas 0.56 eV (77%) too low, the 5 splittings on the surface 0.29 eV (31%) too low and the 3 recombinations 0.28 eV (22%) too high. In rev-vdW-DF2, 29 differences between them of over 0.2 eV (0.87 on average) were 58% off, and 86% had the right sign. So rev-vdW-DF2 missed our pass mark (0.2 eV and 25%, with differences under 50% off and 85% right in sign). RPBE met it. Trends between faces are barely tested. No measured case had a halogen, a precursor or a large ligand, or was on Mo or a silicide.", "A random 162 steps were searched again on PET-MAD alone, about three times as hard and from another seed. In rev-vdW-DF2 its top was over 0.1 eV lower (about 14% of a typical barrier) in 24, and that much higher in 11. Only 10 of the lower ones were converged saddles that lead to the products, and those were at most 0.5 eV lower.", "As a test of the program alone, VASP made r²SCAN+rVV10 single points on the same structures for 1099 steps of smaller fragments without spin. Its barriers differed from our DFT code's by a mean 0.004 eV (0.6% of their mean size), and by at most 0.03."], "outcome": "The top is a saddle that was converged on DFT's forces, with a negative curvature along its mode. DFT relaxations from its two sides gave the structures before and after it. Those could stop at 0.05 eV/Å, so either may be a shelf and no true minimum.", "top_above_the_reactants_eV": {"rev-vdW-DF2": 1.05, "r²SCAN+rVV10": 1.12, "optB88-vdW": 1.06, "RPBE": 1.19, "range": "0.14 eV, 13% of their mean size (0.07 eV without RPBE)"}, "reaction_energy_eV": {"rev-vdW-DF2": 0.2, "r²SCAN+rVV10": 0.1, "optB88-vdW": 0.16, "RPBE": 0.28, "range": "0.18 eV, 97% of their mean size (0.10 eV without RPBE)", "signs": "agree"}, "rates": {"about": "By transition-state theory, at kT/h over the highest in free energy of the top and the two sides, with no tunnelling, diffusion or count of equivalent paths. Where two fragments meet, a constant is per site, and is to be multiplied by both coverages. The adsorbate's atoms vibrate harmonically on a rigid slab, with imaginary modes and those under 50 cm⁻¹ raised to that, which understates the entropy of what is loosely bound.", "°C": [200, 300, 400], "forward": {"rev-vdW-DF2_zero_point_change_to_the_top_eV": -0.18, "rev-vdW-DF2_prefactor_over_the_top_at_300_°C_per_s": "7.1e+12", "log10_rate_constant_per_s": {"rev-vdW-DF2": [3.5, 5.2, 6.4], "r²SCAN+rVV10": [2.8, 4.6, 5.9], "optB88-vdW": [3.5, 5.2, 6.4], "RPBE": [2.1, 4.0, 5.4], "range": [1.4, 1.2, 1.0], "range_without_RPBE": [0.7, 0.6, 0.5]}}, "backward": {"rev-vdW-DF2_zero_point_change_to_the_top_eV": -0.03, "rev-vdW-DF2_prefactor_over_the_top_at_300_°C_per_s": "1.2e+13", "log10_rate_constant_per_s": {"rev-vdW-DF2": [4.3, 5.8, 7.0], "r²SCAN+rVV10": [2.5, 4.4, 5.7], "optB88-vdW": [3.8, 5.4, 6.6], "RPBE": [3.7, 5.3, 6.5], "range": [1.8, 1.4, 1.3], "range_without_RPBE": [1.8, 1.4, 1.3]}}}, "in_rev-vdW-DF2": {"apart": {"cyclo[CH2CH2CH2CH2CH2CH2CH2CH]*": "C to 1 Al", "cyclo[CH2CH2CH2CH2CH2CH2CHCH]*": "C to 1 Al (×2)", "H*": "H to 1 Al"}, "along_the_path": {"before": {"eV_against_the_top_on_the_structures_mesh": -1.05, "parting_C3–H5_Å": 1.11, "bonded": "C to 1 Al"}, "top": {"eV_against_the_top_on_the_structures_mesh": 0.0, "parting_C3–H5_Å": 1.92, "bonded": "C to 1 Al; H to 1 Al"}, "after": {"eV_against_the_top_on_the_structures_mesh": -0.36, "parting_C3–H5_Å": 4.06, "bonded": "H to 1 Al"}}, "at_the_top": {"bonds_to_the_slab_Å": {"C1–Al(s)": [2.28], "H5–Al(s)": [1.67]}, "own_bonds_Å": {"C1–C3": 1.4, "C3–C6": 1.51, "C6–C9": 1.54, "C9–C12": 1.53, "C12–C15": 1.54, "C15–C18": 1.52, "C1–C21": 1.52, "C18–C21": 1.53}, "bader_charge_e": -0.91, "bader_charges_e": {"C1": -0.38, "C3": -0.03, "C6": 0.05, "C9": 0.06, "C12": 0.04, "C15": 0.03, "C18": 0.05, "C21": 0.05}, "work_function_eV": {"clean": 4.06, "with_it": 3.59}, "largest_move_of_a_slab_atom_Å": 0.39, "wavenumbers_cm-1": "340i 45 56 72 94 114 153 188 214 262 281 321 354 420 483 517 553 630 710 737 778 806 817 853 866 928 965 985 997 1023 1063 1084 1101 1121 1163 1191 1201 1236 1252 1264 1296 1302 1318 1331 1333 1348 1358 1397 1411 1415 1421 1428 1434 1441 1522 2811 2812 2850 2863 2884 2908 2922 2930 2946 2950 2961 2964 2969 3016", "structure_Å": "C1 0.00 0.00 2.52; H2 -0.79 0.64 2.06; C3 1.11 0.75 2.91; H4 1.21 1.72 2.42; H5 2.61 0.29 1.82; C6 1.87 0.63 4.20; H7 1.11 0.62 5.02; H8 2.45 1.55 4.32; C9 2.83 -0.55 4.46; H10 3.57 -0.58 3.64; H11 3.40 -0.30 5.38; C12 2.22 -1.94 4.64; H13 1.45 -1.91 5.43; H14 3.01 -2.60 5.02; C15 1.64 -2.55 3.35; H16 1.96 -3.60 3.26; H17 2.08 -2.03 2.48; C18 0.11 -2.52 3.24; H19 -0.33 -3.19 3.99; H20 -0.17 -2.96 2.26; C21 -0.55 -1.14 3.36; H22 -1.62 -1.26 3.12; H23 -0.51 -0.83 4.42; Al(s) 0.27 -0.35 0.28; Al(s) 3.20 0.58 0.29"}}, "run_times": ["a search for a fragment's poses with the learned potential PET-MAD (111 atoms): 690 s on 16 vCPUs (AMD EPYC).", "a search for a step's saddles with the learned potential PET-MAD (111 atoms): 992 s on 16 vCPUs (AMD EPYC).", "rev-vdW-DF2 search for a saddle and its ends in our DFT code, with the learned potential PET-MAD choosing the steps, 2 runs (111 atoms): 769 to 1,504 s each on 16 vCPUs (AMD EPYC).", "rev-vdW-DF2 relaxation of a slab in our DFT code (88 atoms): 45 s on 16 vCPUs (AMD EPYC).", "rev-vdW-DF2 single point on a slab in our DFT code, with a search for lower electronic states, 3 runs (88 to 111 atoms): 40 to 872 s each on 16 vCPUs (AMD EPYC, Intel Xeon).", "r²SCAN+rVV10 single point on a slab in our DFT code, with a search for lower electronic states, 2 runs (88 to 111 atoms): 124 to 193 s each on 16 vCPUs (AMD EPYC).", "optB88-vdW single point on a slab in our DFT code, with a search for lower electronic states, 2 runs (88 to 111 atoms): 56 to 63 s each on 16 vCPUs (AMD EPYC).", "RPBE single point on a slab in our DFT code, with a search for lower electronic states, 2 runs (88 to 111 atoms): 32 to 53 s each on 16 vCPUs (AMD EPYC).", "searches for saddles and their ends with a learned potential, and not DFT (111 atoms): 27 s on one shared H100.", "rev-vdW-DF2 force constants of an adsorbate by finite differences in our DFT code, 4 runs (111 atoms): 838 to 4,429 s each on 16 vCPUs (AMD EPYC, Intel Xeon)."]}